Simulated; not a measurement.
{"step": "Rh(C2H4)2(acac)* → Rh(C2H4)(acac)* + C2H4*", "covered_by": "Zn*, 25 in the cell, or 15.9 a nm²", "abbreviations": {"acac": "acetylacetonate, C5H7O2"}, "face": "Rh(111)", "about": "Part of a network of reactions for the thermal atomic layer deposition of Rh on itself. The slab was cut from the crystal at rev-vdW-DF2's lattice (a = 3.811 Å), and is 6.6 Å thick, with its lowest 50% of atoms held. In rev-vdW-DF2's tests of this slab with Cl, CO and an adatom, a finer k-mesh than the energies' moved an energy of adsorption by up to 0.01 eV (0.6%), a wider cell (where the site was the same) by 0.04 eV (2.1%), and more held layers by 0.06 eV (3.0%), where the percentages are of those energies' mean size. The clean slab has no moment in rev-vdW-DF2, but r²SCAN+rVV10 has a magnetic state that is 3 meV an atom lower, which isn't used.", "method": "Plane-wave PAW DFT in our DFT code. rev-vdW-DF2 made the structures and vibrations, from starts that learned potentials proposed, and r²SCAN+rVV10, optB88-vdW and RPBE are single points on those structures. optB88-vdW is close kin to rev-vdW-DF2, so their agreement shows little. RPBE has no dispersion, so it binds large fragments too weakly, to the slab and to each other. A star marks what is adsorbed. Energies are electronic, with no zero-point energy unless they say so. PET-MAD ran with D3 dispersion. The slab is Rh100, with its lowest 50 atoms held, in a cell of 1.57 nm² by 27.5 Å, with a dipole correction. Its k-mesh is 2×2 shifted for structures and 3×3 for energies, which are extrapolated from a Gaussian smearing of 0.2 eV. Each energy had a search for lower electronic states. rev-vdW-DF2's also tested for a magnet, and the other methods have spin only where it found one. In a bond or a structure the slab's atoms are marked (s) and the layer's (l), and z is from the slab's highest atom under the layer alone. Atoms count as bonded within 1.22 times the sum of their covalent radii plus 0.1 Å, and hollows of different stacking aren't told apart. Wavenumbers are with the slab held still, so by the reduced mass the stretch of a bond to one of its atoms is too low, by up to about half where that atom is much the lighter. The layer is held still too, so the stretch of a heavy atom's bond to one of its light atoms can be several times too low. The layer serves as the surface. Its atoms stay near their places in the lowest arrangement found in which all touch the slab, and none of the slab's moves by over about 1.8 Å. Each energy is taken against that layer alone. Whatever the equation names is added to the whole layer. Whether such a layer would form, or last at a process's temperature, isn't tested here. Each reactant and product is at its lowest found, in a cell of its own with the whole layer.", "the_layer_alone_in_rev-vdW-DF2": {"copies_by_their_bonds": {"Zn to 3 Rh": 25}, "contacts_of_bonding_length_between_copies": {"Zn–Zn": 75}}, "search": "The learned potential PET-MAD began 32 scans, and refined the lowest. DFT tried 3 of its lowest paths, and a lower one may exist. Moves between sites are taken to be faster than the step.", "known_errors": ["Against 15 barriers of small molecules on Ru, Rh, Ir and NiAl, derived from measurements (three are those of functionals that match molecular beams, one of them RPBE), the mean absolute error was 0.41 eV (46% of the mean size) in rev-vdW-DF2, 0.50 (55%) in r²SCAN+rVV10, 0.35 (39%) in optB88-vdW and 0.16 (18%) in RPBE. On average rev-vdW-DF2 put the 7 from the gas 0.56 eV (77%) too low, the 5 splittings on the surface 0.29 eV (31%) too low and the 3 recombinations 0.28 eV (22%) too high. In rev-vdW-DF2, 29 differences between them of over 0.2 eV (0.87 on average) were 58% off, and 86% had the right sign. So rev-vdW-DF2 missed our pass mark (0.2 eV and 25%, with differences under 50% off and 85% right in sign). RPBE met it. Trends between faces are barely tested. No measured case had a halogen, a precursor or a large ligand, or was on Mo or a silicide.", "In all 26 whole reactions that were checked against tabulated enthalpies (of metal halides, carbonyls and RuO₄), all four methods put the way from the gaseous precursor to the film too far uphill, by a mean 1.6 to 1.9 eV a molecule (47% to 57% of the mean size). Their spread doesn't show this error, and how it's shared among the steps is unknown.", "That check is of clean faces. Among spectators only two values were checked, water's binding among O on Ru and CO's barrier to burning among O on Rh (with 0.44 of a layer, against the measured 0.5), and the mean absolute error was 0.18 eV (20% of the mean size) in rev-vdW-DF2, 0.33 (37%) in r²SCAN+rVV10, 0.18 (21%) in optB88-vdW and 0.27 (30%) in RPBE. These are too few for a pass.", "A lower arrangement may exist. A fragment that is no step's reactant has seldom had such a start.", "Of 161 random states and tops on covered faces, a search twice as long from another seed found one lower by over 0.1 eV for 29 (18%), by 1.12 eV at most, and only a higher one for 25. It found one for 1 of the 2 that had none.", "In 14 random cases with no spin in the narrower cells, VASP's r²SCAN+rVV10 gave the saddles' heights over their two ends within 0.008 eV of this program's on average (1.0% of their mean size), and 0.04 eV at worst."], "outcome": "The top is a saddle that was converged on DFT's forces, with a negative curvature along its mode. DFT relaxations from its two sides gave the structures before and after it. Those could stop at 0.05 eV/Å, so either may be a shelf and no true minimum.", "top_above_the_reactants_eV": {"covered": {"rev-vdW-DF2": 0.7, "r²SCAN+rVV10": 0.59, "optB88-vdW": 0.67, "RPBE": 1.27, "range": "0.68 eV, 84% of their mean size (0.11 eV without RPBE)"}, "clean": {"rev-vdW-DF2": 0.38, "r²SCAN+rVV10": 0.44, "optB88-vdW": 0.43, "RPBE": 0.51}}, "top_above_the_free_molecule_eV": {"covered": {"rev-vdW-DF2": -0.1, "r²SCAN+rVV10": -0.42, "optB88-vdW": -0.36, "RPBE": 1.73, "range": "2.15 eV, 330% of their mean size (0.32 eV without RPBE)", "signs": "differ, but only by RPBE's"}, "clean": {"rev-vdW-DF2": -2.08, "r²SCAN+rVV10": -2.67, "optB88-vdW": -2.06, "RPBE": 0.98}}, "rise_of_the_top_from_the_clean_face_eV": {"rev-vdW-DF2": 1.98, "r²SCAN+rVV10": 2.25, "optB88-vdW": 1.7, "RPBE": 0.76, "range": "1.49 eV, 89% of their mean size (0.55 eV without RPBE)", "signs": "agree"}, "rates": {"about": "By transition-state theory, at kT/h over the highest in free energy of the top and the two sides, with no tunnelling, diffusion or count of equivalent paths. Where two fragments meet, a constant is per site, and is to be multiplied by both coverages. The adsorbate's atoms vibrate harmonically on a rigid slab, with imaginary modes and those under 50 cm⁻¹ raised to that, which understates the entropy of what is loosely bound. They leave out the layer's own vibrations and the entropy of its arrangements. The products apart have no energy here, so no rise to them is counted.", "°C": [200, 300, 400], "forward": {"rev-vdW-DF2_zero_point_change_to_the_top_eV": -0.1, "rev-vdW-DF2_prefactor_over_the_top_at_300_°C_per_s": "5.0e+13", "log10_rate_constant_per_s": {"rev-vdW-DF2": [7.1, 8.4, 9.3], "r²SCAN+rVV10": [8.4, 9.4, 10.2], "optB88-vdW": [7.5, 8.7, 9.5], "RPBE": [1.1, 3.4, 5.0], "range": [7.3, 6.0, 5.2], "range_without_RPBE": [1.3, 1.0, 0.9]}}, "from_the_gas": {"about": "Of an ideal gas that is trapped at every collision, and then either leaves or takes this step, on 15 sites a nm².", "collisions_per_site_and_s_at_10_Pa": [5000.0, 4600.0, 4200.0], "log10_chance_per_collision": {"rev-vdW-DF2": [-2.9, -3.0, -3.0], "r²SCAN+rVV10": [-0.1, -0.4, -0.7], "optB88-vdW": [-0.4, -0.8, -1.1], "RPBE": [-22.4, -19.1, -16.7], "range": [22.3, 18.7, 16.0], "range_without_RPBE": [2.8, 2.6, 2.3]}}}, "in_rev-vdW-DF2": {"apart": {"Rh(C2H4)2(acac)*": "no bond to the slab"}, "along_the_path": {"before": {"eV_against_the_top_on_the_structures_mesh": -0.42, "parting_Rh1–C5_Å": 2.12, "bonded": "Rh to 2 Zn"}, "top": {"eV_against_the_top_on_the_structures_mesh": 0.0, "parting_Rh1–C5_Å": 2.9, "bonded": "Rh to 3 Zn; O to 1 Zn"}, "after": {"eV_against_the_top_on_the_structures_mesh": -0.22, "parting_Rh1–C5_Å": 4.43, "bonded": "Rh to 3 Zn; O to 1 Zn"}}, "at_the_top": {"bonds_to_the_slab_Å": {"Rh1–Zn(l)": [2.58, 2.64, 2.78], "O19–Zn(l)": [2.2]}, "own_bonds_Å": {"C2–C5": 1.34, "Rh1–C8": 2.17, "Rh1–C11": 2.12, "C8–C11": 1.4, "C14–C18": 1.5, "Rh1–O19": 2.17, "C18–O19": 1.32, "C18–C20": 1.38, "C20–C22": 1.43, "C22–C23": 1.51, "Rh1–O27": 2.24, "C22–O27": 1.26}, "bader_charge_e": -0.52, "bader_charges_e": {"Rh1": 0.28, "C2": -0.04, "C5": -0.07, "C8": -0.1, "C11": -0.1, "C14": 0.0, "C18": 0.64, "O19": -1.14, "C20": -0.07, "C22": 0.83, "C23": 0.0, "O27": -1.11}, "work_function_eV": {"the_layer_alone": 4.65, "with_it": 3.94}, "wavenumbers_cm-1": "90i 29 43 47 57 61 64 78 103 106 117 124 133 153 158 169 176 186 195 218 235 267 280 378 385 416 449 510 539 621 650 665 765 767 808 867 898 911 918 927 943 947 988 991 1000 1004 1007 1167 1173 1197 1216 1228 1325 1334 1343 1361 1402 1405 1406 1422 1426 1434 1479 1493 1563 1597 2920 2926 2965 2982 2995 3002 3038 3044 3050 3052 3075 3094 3111 3116 3140", "structure_Å": "Rh1 0.00 0.00 4.33; C2 -0.16 2.42 5.98; H3 0.82 2.86 5.80; H4 -0.99 2.88 5.43; C5 -0.35 1.41 6.84; H6 -1.34 1.00 7.06; H7 0.48 0.98 7.41; C8 2.07 0.29 4.94; H9 2.02 1.06 5.72; H10 2.85 0.47 4.20; C11 1.65 -1.02 5.20; H12 2.06 -1.86 4.62; H13 1.24 -1.31 6.17; C14 -3.90 1.65 5.38; H15 -3.38 2.36 6.05; H16 -4.19 2.21 4.48; H17 -4.80 1.29 5.89; C18 -2.95 0.53 5.06; O19 -1.99 0.84 4.21; C20 -3.13 -0.70 5.66; H21 -4.06 -0.84 6.21; C22 -2.23 -1.81 5.65; C23 -2.75 -3.15 6.11; H24 -3.26 -3.64 5.26; H25 -1.91 -3.79 6.41; H26 -3.48 -3.05 6.92; O27 -1.02 -1.75 5.29; Zn(l) -1.10 -0.99 2.15; Zn(l) 0.32 1.48 2.25; Zn(l) 1.49 -0.91 2.18; Zn(l) -2.48 1.46 2.16"}}, "notes": ["Rh(C2H4)2(acac)* is bound differently on the clean face (Rh to 2 Rh; C to 1 Rh (×3); O to 1 Rh (×2)), so the two faces' values are of unlike states.", "Rh(C2H4)2(acac)* is taken as it lands from the gas, with no full bond from its Rh to the slab. A form with one may be much lower, and may be the one in which it lands on another face.", "On the clean face, the reactants are still whole on both sides of the saddle, so it only changes how they're bound.", "The two faces' tops are bound in unlike ways, so their difference includes a change of path.", "In RPBE the reactant lies above the free molecule at this structure, so barriers and rates from that state mean little there."], "doubts": ["Some of these results are doubtful; see the notes after them."], "notes_on_the_results": {"doubts": ["On PET-MAD 12 of 112 starts of Rh(C2H4)2(acac)* on the clean face broke up, so it may split as it lands. Its state is only the lowest that stayed whole."]}, "run_times": ["a search for a fragment's layers with the learned potential PET-MAD (133 atoms): 1,267 s on 16 vCPUs (AMD EPYC).", "anneals by molecular dynamics, and relaxations with a learned potential, and not DFT (125 atoms): 46 s on one shared H100.", "relaxations with a learned potential, and not DFT (125 atoms): 1 s on one shared H100.", "rev-vdW-DF2 relaxation of a slab in our DFT code, 2 runs (125 atoms): 81 to 326 s each on 16 vCPUs (AMD EPYC, Intel Xeon).", "rev-vdW-DF2 single point on a slab in our DFT code, with a search for lower electronic states, 2 runs (125 atoms): 76 to 1,371 s each on 16 vCPUs (AMD EPYC, Intel Xeon).", "a search for a fragment's poses with the learned potential PET-MAD (152 atoms): 2,885 s on 16 vCPUs (Intel Xeon).", "a search for a step's saddles with the learned potential PET-MAD (152 atoms): 4,657 s on 16 vCPUs (AMD EPYC).", "rev-vdW-DF2 search for a saddle and its ends in our DFT code, with the learned potential PET-MAD choosing the steps (152 atoms): 4,219 s on 16 vCPUs (AMD EPYC).", "a run of our DFT code that needed more memory, 2 runs (125 to 152 atoms): 617 to 767 s each on 16 vCPUs (Intel Xeon).", "rev-vdW-DF2 single point on a slab in our DFT code, with a search for lower electronic states, 2 runs (125 to 152 atoms): 651 to 748 s each on 32 vCPUs (AMD EPYC, Intel Xeon).", "r²SCAN+rVV10 single point on a slab in our DFT code, with a search for lower electronic states, 2 runs (125 to 152 atoms): 372 to 414 s each on 16 vCPUs (AMD EPYC).", "optB88-vdW single point on a slab in our DFT code, with a search for lower electronic states, 2 runs (125 to 152 atoms): 171 to 182 s each on 16 vCPUs (AMD EPYC, Intel Xeon).", "RPBE single point on a slab in our DFT code, with a search for lower electronic states, 2 runs (125 to 152 atoms): 95 to 149 s each on 16 vCPUs (AMD EPYC).", "rev-vdW-DF2 force constants of an adsorbate by finite differences in our DFT code, 5 runs (152 atoms): 2,217 to 4,595 s each on 16 vCPUs (AMD EPYC, Intel Xeon)."]}